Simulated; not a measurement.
{"formula": "Sr2PdTiO6", "space_group": "P2_1/c", "property": "band gap under pressure", "method": {"name": "r²SCAN, from cells of slightly less and more volume with the shape and atoms relaxed, at 0 K", "program": "dft", "known_error": "In our tests of r²SCAN on nine mostly stiff crystals without moments, the gap's dE/d ln V was on average 1.0 eV from the measured one and its dE/dP 7 meV per GPa, though a soft crystal's error per GPa can be many times that."}, "notes": ["The remaining notes are on the crystal's structure and ground state.", "In our tests on compounds of Rh, Ir, Pd, Pt or Au with oxygen or a halogen, the gap in r²SCAN was typically 30 to 50% narrower than HSE06's, which may itself be too wide."], "caution": "Some of these results are doubtful; see the notes after them.", "values": {"gap_slope_with_pressure_meV_per_GPa": 17.2, "gap_slope_with_log_volume_eV": -3.09, "least_direct_gap_slope_with_log_volume_eV": -3.06, "hydrostatic_bulk_modulus_GPa": 179}, "structure": {"cell": {"a": 5.558, "b": 5.52, "c": 9.586, "beta": 125.44}, "sites": [["Sr", "4e", 0.248, 0.0088, 0.7497], ["Pd", "2a", 0, 0, 0], ["Ti", "2d", 0.5, 0, 0.5], ["O", "4e", 0.2159, 0.2329, 0.4773], ["O", "4e", 0.2442, 0.7381, 0.477], ["O", "4e", 0.2969, 0.0015, 0.2529]], "relaxed_in": "r²SCAN", "starting_structure": "a guess, made by putting other elements into another crystal's structure, and relaxing or resizing it with learned potentials"}, "ground_state": {"method": "r²SCAN", "program": "dft", "energy_above_hull_meV_per_atom": 4, "band_gap_eV": 1.11, "magnetic_order": "none"}, "notes_on_the_results": {"notes": ["With 2% less and more volume (steps of 0.02 in ln V), and the shape and atoms relaxed, the pressure changes by +3.75 and −3.42 GPa, which is a bulk modulus of 179 GPa. Each 1% of volume changes a by 0.30%, b by 0.35% and c by 0.33%, and the angles too.", "The r²SCAN gap changes by +63 meV when squeezed and by −61 meV when stretched, so dE/d ln V is −3.09 eV and dE/dP is 17.2 meV per GPa.", "The least direct gap changes by +62 meV when squeezed and by −60 meV when stretched, so its dE/d ln V is −3.06 eV and its dE/dP is 17.1 meV per GPa.", "Its elastic constants didn't settle whether the structure is mechanically stable, and these results are for it with its symmetry kept."]}, "run_times": {"this_property": ["r²SCAN relaxation in a fixed cell, 9 runs (20 atoms, 150 k-points): from 10 s to 28 s (both of those: 3 steps) on 16 vCPUs, summing to 2.7 min.", "r²SCAN single point with band energies, 3 runs (20 atoms, 36 k-points, bands at 47 k-points): 6 to 14 s each on 16 vCPUs, summing to 29 s.", "Together these used 51 vCPU-minutes."]}}